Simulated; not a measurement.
{"formula": "HgNbBr6", "space_group": "C2/m", "property": "relaxed structure and formation energy", "method": {"name": "r²SCAN+rVV10", "program": "dft", "known_error": "On layered crystals in our tests, it missed measured formation enthalpies by 0.08 eV per atom and volumes by 1.9% on average. Its competing phases and elements may have used any of our builds. Put on one zero, their energies agreed within 0.13 meV per atom in nine of ten, but about one magnetic run in fifty ended in another state."}, "notes": ["A learned potential took the relaxation's first steps, and DFT finished it. No distortion of lower symmetry was looked for, except any that an order of spins or orbitals brings, so the crystal may be unstable against one.", "The values with spin–orbit coupling rest on a further run, with no atom moved and the spins started along c. All the others leave it out.", "The hull is built from a list of measured and predicted phases of these elements, in the same method. Most of those were relaxed by a learned potential and then loosely by DFT, which in a few left the potential's cell as it was.", "In our tests the cohesive energies of 22 transition metals missed by 0.4 eV per atom on average, and a compound carries its elements' errors in proportion.", "A label such as Br1 counts that element's sites, in the structure's order.", "Our list of phases has no other structure of this formula, so none was compared.", "Its gap is called direct or indirect in the zone of the magnetic cell, which is twice as large as the crystal's primitive cell and folds its bands.", "Without a U, the gap in r²SCAN+rVV10 of a compound with moments on an open d shell can be several times too narrow.", "r²SCAN+rVV10 can choose the wrong magnetic order, or give one to a crystal that really has none."], "structure": {"cell": {"a": 6.888, "b": 11.193, "c": 6.82, "beta": 110.54}, "sites": [["Hg", "2a", 0, 0, 0], ["Nb", "2d", 0, 0.5, 0.5], ["Br", "4i", 0.2734, 0, 0.7173], ["Br", "8j", 0.232, 0.3371, 0.7404]], "relaxed_in": "r²SCAN+rVV10", "before_relaxation": {"source": "a calculated one from the Alexandria database", "space_group": "C2/m", "cell": {"a": 7.253, "b": 12.202, "c": 7.2, "beta": 111.78}, "sites": [["Hg", "2a", 0, 0, 0], ["Nb", "2d", 0, 0.5, 0.5], ["Br", "4i", 0.2898, 0, 0.7104], ["Br", "8j", 0.226, 0.3512, 0.7285]]}}, "values": {"formation_energy_eV_per_atom": -0.823, "energy_above_hull_meV_per_atom": 56, "cohesive_energy_eV_per_atom": 2.87, "band_gap_eV": 1.05, "gap_is_direct": false, "least_direct_gap_eV": 1.13, "density_g_per_cm3": 5.21, "volume_Å3_per_atom": 30.78, "magnetic_order": "antiferromagnetic", "kind_of_order_is_decided_in_this_method": true, "net_moment_μB_per_formula_unit": 0.0, "formation_energy_with_spin_orbit_eV_per_atom": -0.817, "band_gap_with_spin_orbit_eV": 1.04, "dimensions_of_bonding": 2, "is_polar": false, "nearest_neighbours_Å": {"Nb–Br": 2.5, "Hg–Br": 2.75}, "neighbours": {"Hg": "6 Br (4 at 2.75 and 2 at 3.13 Å)", "Nb": "6 Br (2 at 2.50 and 4 at 2.59 Å) [NbBr₆ octahedron]", "Br1": "1 Nb at 2.50 Å and 1 Hg at 3.13 Å (Nb–Br–Hg 179°)", "Br2": "1 Nb at 2.59 Å and 1 Hg at 2.75 Å (Nb–Br–Hg 94°)"}, "shortest_distances_of_other_pairs_Å": {"Hg–Nb": 3.91}, "lowest_mixture_of_other_formulas": [{"formula": "NbBr5", "space_group": "Pnma", "share_of_atoms": 0.75, "formation_energy_eV_per_atom": -1.008, "structure_is_from": "the Materials Project"}, {"formula": "HgBr", "space_group": "I4/mmm", "share_of_atoms": 0.25, "formation_energy_eV_per_atom": -0.492, "structure_is_from": "the Materials Project"}], "energy_above_that_mixture_meV_per_atom": 56}, "notes_on_the_results": {"notes": ["Through its 6 Br, Hg shares edges with 2 Nb, and corners with 2 Nb. Through its 6 Br, Nb shares edges with 2 Hg, and corners with 2 Hg.", "The strongest bonds, judged by their lengths, form layers, and the shortest contact between those is Br–Br at 3.79 Å.", "The formation energy is relative to solid Hg, bcc Nb and solid Br₂."]}, "run_times": {"relaxation_and_ground_state": ["The learned potential PET-MAD, first guess at the structure, which DFT may not use (8 atoms): 11 s on 4 vCPUs (AMD EPYC).", "r²SCAN+rVV10 single point, 10 runs (8 atoms): from 10 s (5×5×5 k-mesh, light settings) to 16 s (150 k-points, light settings) on 4 vCPUs (Intel Xeon), summing to 2.0 min.", "r²SCAN+rVV10 single point, 17 runs (spin-polarised): from 7 s (8 atoms, 5×5×5 k-mesh, light settings) to 27 s (32 atoms, 48 k-points, light settings) on 16 vCPUs (Intel Xeon), summing to 3.9 min.", "r²SCAN+rVV10 relaxation, 11 runs: from 12 s (8 atoms, 180 k-points, spin-polarised, 2 steps) to 1.8 min (32 atoms, 24 k-points, spin-polarised, 10 steps) on 16 vCPUs (Intel Xeon), summing to 5.5 min.", "r²SCAN+rVV10 single point with band energies, 4 runs (16 atoms, spin-polarised): from 7 s (18 k-points, bands at 13 k-points) to 52 s (90 k-points, bands at 110 k-points) on 16 vCPUs, summing to 1.9 min.", "r²SCAN+rVV10+SOC single point with band energies (16 atoms, 18 k-points, bands at 13 k-points): 29 s on 16 vCPUs (Intel Xeon).", "Together these used 3.3 vCPU-hours."]}}